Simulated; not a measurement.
{"formula": "CsBa2PuO5", "space_group": "Immm", "property": "relaxed structure and formation energy", "method": {"name": "r²SCAN", "program": "dft", "known_error": "On compounds of Pa to Cm in our tests, with or without rVV10, it missed over 50 measured formation enthalpies by 0.07 to 0.08 eV per atom and 147 volumes by 2.2% on average."}, "notes": ["A learned potential took the relaxation's first steps, and DFT finished it. No distortion of lower symmetry was looked for, except any that an order of spins or orbitals brings, so the crystal may be unstable against one.", "The values with spin–orbit coupling rest on a further run, with no atom moved and the spins started along c. All the others leave it out. With Pa to Cm we haven't tested the coupling's effect on the formation energy against measurement, and it can differ much between functionals and between programs.", "The hull is built from a list of measured and predicted phases of these elements, in the same method. Most of those were relaxed by a learned potential and then loosely by DFT, which in a few left the potential's cell as it was.", "In our tests the cohesive energies of Th to Cm missed by up to 1 eV per atom.", "The density takes Pu's mass number as 244.", "A label such as O1 counts that element's sites, in the structure's order.", "The formation energy is relative to bcc Cs, bcc Ba, distorted δ-Pu (not its usual form, antiferromagnetic in r²SCAN, unlike the real metal) and O₂ molecules.", "Our list of phases has no other structure of this formula, so none was compared.", "A partly filled 5f shell has several states in r²SCAN, and a calculation can end in one that is up to 0.1 eV per atom above the lowest, with another gap and another ranking of the magnetic orders.", "The moments on plutonium are the spins alone, without the orbital moment, which opposes the spin and is usually as large or larger. The real moments on plutonium, and their order, may be quite different, or they may vanish.", "Plutonium has no stable isotope, so this crystal is radioactive.", "r²SCAN can choose the wrong magnetic order, or give one to a crystal that really has none."], "caution": "Some of these results are doubtful; see the notes after them.", "values": {"formation_energy_eV_per_atom": -2.855, "energy_above_hull_meV_per_atom": 0, "cohesive_energy_eV_per_atom": 5.32, "band_gap_eV": 1.08, "gap_is_direct": false, "least_direct_gap_eV": 1.17, "density_g_per_cm3": 6.75, "volume_Å3_per_atom": 19.99, "magnetic_order": "ferromagnetic", "kind_of_order_is_decided_in_this_method": false, "net_moment_μB_per_formula_unit": 3.0, "formation_energy_with_spin_orbit_eV_per_atom": -2.894, "band_gap_with_spin_orbit_eV": 1.04, "dimensions_of_bonding": 3, "is_polar": false, "nearest_neighbours_Å": {"Pu–O": 2.13, "Ba–O": 2.61, "Cs–O": 3.34}, "neighbours": {"Cs": "10 O (8 at 3.34 and 2 at 3.35 Å)", "Ba": "7 O (2 at 2.61, 1 at 2.75 and 4 at 2.86 Å)", "Pu": "6 O (4 at 2.13 and 2 at 2.21 Å) [PuO₆ octahedron, angles 83 to 97°]", "O1": "2 Pu at 2.21 Å (180° apart), 2 Ba at 2.75 Å and 2 Cs at 3.35 Å", "O2": "1 Pu at 2.13 Å, 3 Ba (1 at 2.61 and 2 at 2.86 Å) and 2 Cs at 3.34 Å"}, "shortest_distances_of_other_pairs_Å": {"Ba–Pu": 3.52}, "lowest_mixture_of_other_formulas": [{"formula": "Cs3Ba2PuO6", "space_group": "C2/m", "share_of_atoms": 0.444, "formation_energy_eV_per_atom": -2.47, "structure_is_from": "Alexandria"}, {"formula": "Ba3PuO6", "space_group": "P2_1/c", "share_of_atoms": 0.37, "formation_energy_eV_per_atom": -3.014, "structure_is_by_analogy": true}, {"formula": "BaPuO3", "space_group": "Pnma", "share_of_atoms": 0.185, "formation_energy_eV_per_atom": -3.34, "structure_is_from": "the Materials Project"}], "energy_above_that_mixture_meV_per_atom": -23}, "structure": {"cell": {"a": 4.412, "b": 6.7, "c": 12.173}, "sites": [["Cs", "2a", 0, 0, 0], ["Ba", "4j", 0.5, 0, 0.2743], ["Pu", "2c", 0.5, 0.5, 0], ["O", "2d", 0.5, 0, 0.5], ["O", "8l", 0, 0.2108, 0.3694]], "relaxed_in": "r²SCAN", "before_relaxation": {"source": "a calculated one from the Alexandria database", "space_group": "Immm", "cell": {"a": 4.42, "b": 6.777, "c": 12.325}, "sites": [["Cs", "2a", 0, 0, 0], ["Ba", "4j", 0.5, 0, 0.2754], ["Pu", "2c", 0.5, 0.5, 0], ["O", "2d", 0.5, 0, 0.5], ["O", "8l", 0, 0.2099, 0.3703]]}}, "notes_on_the_results": {"notes": ["A run with spin–orbit coupling can settle in several states, so it was started both afresh and from the saved density of a run without the coupling. The start from the density gives the values with the coupling, since it ended 90 meV per Pu atom below the fresh start, which had a gap of 0.84 eV. These starts can't rule out a still lower state. Each run that read the density was on the DFT code, and its time includes a repeat of the run that saved it.", "Another state ties with parallel spins, which are shown by convention.", "Through its 7 O, Ba shares faces with 2 Pu, edges with 6 Ba, and corners with 1 Ba and 2 Pu. Through its 6 O, Pu shares faces with 4 Ba, and corners with 4 Ba and 2 Pu (Pu–O–Pu 180°). That count leaves out Cs.", "The relaxed crystal is itself among the listed phases, one from Alexandria.", "The magnetic order is undecided, since the lowest states are too close to rank with confidence.", "A distortion to a lower symmetry strains the crystal by up to 0.3% and shifts atoms by up to 0.04 Å, which is averaged out in the structure that is given.", "The band gap is indirect, from Γ to the zone-boundary point k = (0.5, 0, 0.5). Both edges of the gap belong to the majority spin. The least direct gap within one spin lies at Γ. r²SCAN puts the filled 5f levels of plutonium too high and the empty ones too low, so the real gap may be much wider than r²SCAN's, as it was by 1.5 to 2 eV in our tests of three dioxides. Here k is in the reciprocal axes of the conventional cell."]}, "run_times": {"relaxation_and_ground_state": ["The learned potential PET-OMat, first guess at the structure, which DFT may not use (9 atoms): 9 s on 4 vCPUs (AMD EPYC).", "r²SCAN single point, 12 runs: from 8 s (9 atoms, 72 k-points, light settings) to 2.1 min (18 atoms, 40 k-points, spin-polarised, light settings) on 4 vCPUs (Intel Xeon), summing to 9.2 min.", "r²SCAN single point, 8 runs (spin-polarised): from 13 s (9 atoms, 48 k-points) to 1.9 min (18 atoms, 135 k-points) on 16 vCPUs (Intel Xeon), summing to 6.7 min.", "r²SCAN relaxation, 2 runs (spin-polarised): 47 s (9 atoms, 120 k-points, 7 steps) and 2.8 min (18 atoms, 30 k-points, 11 steps) on 16 vCPUs (Intel Xeon).", "r²SCAN single point with band energies, 2 runs (9 atoms, 243 k-points, spin-polarised): 37 s (bands at 108 k-points) and 63 s (bands at 41 k-points) on 16 vCPUs (Intel Xeon).", "r²SCAN single point with band energies (9 atoms, 36 k-points, bands at 17 k-points, spin-polarised): 65 s on 4 vCPUs (Intel Xeon).", "r²SCAN+SOC single point with band energies, 2 runs (9 atoms, 36 k-points): 46 s (bands at 17 k-points) and 3.0 min (with a search for the band edges over many further k-points) on 16 vCPUs (Intel Xeon).", "r²SCAN+SOC single point with band energies (9 atoms, 36 k-points, bands at 17 k-points): 4.7 min on 4 vCPUs (Intel Xeon).", "Together these used 5.2 vCPU-hours."]}}